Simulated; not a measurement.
{"formula": "BaTe2O6", "space_group": "Cmcm", "property": "electronic permittivity and Born charges", "method": {"name": "HSE06 perturbation theory, with the ions held, on the structure from r²SCAN", "program": "dft", "known_error": "In our tests of HSE06 on 19 crystals without moments, the electronic permittivity was typically 2% from the measured one, and at worst 35% too low."}, "notes": ["The indices and the reflectance, at normal incidence, hold well below the gap and above the vibrations, and the polarisability is by Clausius and Mossotti's relation. A single permittivity is a mean over directions, and the single index and the reflectance follow from the mean electronic permittivity. The principal indices are listed lowest first, and the birefringence is their spread.", "Tensors have x along a and y in the plane of a and b, and a Born tensor is that of the atom at its site's listed position, with a row for each direction of the field. An element's sites are numbered in the structure's order.", "The structure's stability wasn't tested in HSE06.", "The values leave out spin–orbit coupling.", "The remaining notes are on the crystal's structure and ground state.", "The gap in r²SCAN is typically 20 to 30% too narrow, by our tests."], "values": {"electronic_permittivity": 3.95, "refractive_index": 1.99, "principal_refractive_indices": [1.843, 2.022, 2.092], "birefringence": 0.248, "reflectance_below_the_gap": 0.109, "electronic_polarisability_Å3_per_formula_unit": 15.7, "electronic_permittivity_tensor": [[4.37, 0, 0], [0, 3.4, 0], [0, 0, 4.09]], "born_charges_e": [{"site": "Ba", "mean": 2.86, "tensor": [[2.86, 0, 0], [0, 3.14, 0], [0, 0, 2.57]]}, {"site": "Te1", "mean": 5.72, "tensor": [[6.37, 0, 0], [0, 4.15, 0.38], [0, 1.26, 6.65]]}, {"site": "Te2", "mean": 4.49, "tensor": [[6.27, 0, 0], [0, 1.91, 0], [0, 0, 5.3]]}, {"site": "O1", "mean": -1.73, "tensor": [[-1.99, 0, 0], [0, -1.81, 0], [0, 0, -1.38]]}, {"site": "O2", "mean": -2.33, "tensor": [[-1.71, 0, 0], [0, -1.23, 0], [0, 0, -4.04]]}, {"site": "O3", "mean": -2.26, "tensor": [[-2.95, -0.2, -1.05], [-0.31, -1.54, -0.13], [-0.92, -0.17, -2.28]]}]}, "structure": {"cell": {"a": 5.597, "b": 12.872, "c": 7.363}, "sites": [["Ba", "4c", 0, 0.2796, 0.25], ["Te", "4a", 0, 0, 0], ["Te", "4c", 0, 0.5852, 0.25], ["O", "4c", 0, 0.7272, 0.25], ["O", "4c", 0, 0.953, 0.25], ["O", "16h", 0.2362, 0.1051, 0.0449]], "relaxed_in": "r²SCAN", "starting_structure": "a calculated one from the Materials Project"}, "ground_state": {"method": "r²SCAN", "program": "dft", "energy_above_hull_meV_per_atom": 0, "magnetic_order": "none"}, "run_times": {"this_property": ["HSE06 single point (18 atoms, 24 k-points): 48 s on 16 vCPUs (AMD EPYC).", "HSE06 DFPT permittivity and Born charges with their ground state (18 atoms, 24 k-points): 8.7 min on 16 vCPUs (AMD EPYC).", "Together these used 2.5 vCPU-hours."]}}